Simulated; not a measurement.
{"formula": "Mn4AuZnN2", "space_group": "Amm2", "property": "Mössbauer parameters", "of": {"nucleus": "197Au"}, "method": {"name": "r²SCAN", "program": "dft", "known_error": "Those of linear gold(I) were 11 to 38% too small, and those of square-planar gold(III) up to 1.9 mm/s off, most of all where the measured one is near zero. These runs use the DFT code's usual PAW data, as the ground state did."}, "notes": ["The hyperfine field rests on the calculated magnetic order, leaves out its orbital and dipolar parts, which can be as large, and isn't given as a value. It has hardly been tested at this nucleus, and may be several times off.", "Spin–orbit coupling is left out, which can move the gradients at and beside Au. In our tests it moved some heavy elements' by next to nothing, and Bi's in Bi₂Se₃ by over half.", "The gradients are those of the magnetic state, whose order, uneven filling of the orbitals or slight distortion can give a site a gradient or an asymmetry that the structure's symmetry forbids.", "The remaining notes are on the crystal's structure and ground state.", "r²SCAN can give a metal moments that are too large, or that the real one lacks, and can choose the wrong order.", "r²SCAN's large moments on Mn made several metals' volumes over 5% too large in our tests."], "structure": {"cell": {"a": 13.317, "b": 3.02, "c": 4.915}, "sites": [["Mn", "4c", 0.1684, 0, 0], ["Mn", "4c", 0.3404, 0, 0.3298], ["Au", "2a", 0, 0, 0.3381], ["Zn", "2b", 0.5, 0, 0.9848], ["N", "4c", 0.2542, 0, 0.6612]], "relaxed_in": "r²SCAN", "starting_structure": "a calculated one from the Open Quantum Materials Database"}, "values": {"sites": {"Au": {"isomer_shift_mm_per_s": null, "quadrupole_splitting_mm_per_s": 0.69, "Vzz_1e21_V_per_m2": 6.31, "asymmetry": 0.46, "Vzz_axis": "along b (towards a neighbouring Au)", "contact_hyperfine_field_T": null}}}, "ground_state": {"method": "r²SCAN", "program": "dft", "energy_above_hull_meV_per_atom": 64, "magnetic_order": "antiferromagnetic"}, "notes_on_the_results": {"notes": ["The parameters are for atoms at rest. Velocities are for the γ ray of 77.3 keV. The splitting has the sign of eQVzz, for the ground level's tabulated quadrupole moment Q of +547 mb (Stone, IAEA, INDC(NDS)-0833, 2021).", "At Au the isomer shift comes out as +1.77 mm/s.", "At Au, a coarser mesh of k-points changes the quadrupole splitting by 0.04 mm/s.", "At Au the calculation gives a contact hyperfine field of size 124.2 T.", "By Löwdin's projections in the DFT code, Au's d orbitals hold 9.70 electrons, and dxy + dx²−y² − (dxz + dyz)/2 − dz² is −0.02, with z along the axis of Vzz. These counts move charge from anions to cations, so they compare only between sites with like neighbours, and to about 0.03 electron. A positive imbalance makes Vzz more positive, but uneven p orbitals, which aren't counted, often outweigh it.", "The isomer shift is against a source in Pt, from the density at the nucleus by a straight line that is fitted to the measured shifts of 12 sites. It misses those by nearly a fifth of their range, so the shift isn't given as a value.", "The remaining notes are on the crystal's structure and ground state.", "The crystal's relaxation began in space group P-6m2 with 8 atoms in the primitive cell, and didn't keep that symmetry."]}, "run_times": {"this_property": ["r²SCAN single point with electric field gradients (16 atoms, 968 k-points, spin-polarised): 3.0 min on 16 vCPUs (Intel Xeon).", "r²SCAN single point with electric field gradients on a coarser k-mesh as a check (16 atoms, 468 k-points, spin-polarised): 58 s on 16 vCPUs (Intel Xeon).", "r²SCAN single point (16 atoms, 468 k-points, spin-polarised): 1.9 min on 16 vCPUs (Intel Xeon).", "Together these used 94 vCPU-minutes."]}}